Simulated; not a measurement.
{"formula": "K3Sc3NpS8", "space_group": "R-3m", "property": "relaxed structure and formation energy", "method": {"name": "r²SCAN+rVV10", "program": "dft", "known_error": "On compounds of Pa to Cm in our tests, with or without rVV10, it missed over 50 measured formation enthalpies by 0.07 to 0.08 eV per atom and 147 volumes by 2.2% on average."}, "notes": ["A learned potential took the relaxation's first steps, and DFT finished it. No distortion of lower symmetry was looked for, except any that an order of spins or orbitals brings, so the crystal may be unstable against one.", "The values with spin–orbit coupling rest on a further run, with no atom moved and the spins started along c. All the others leave it out. With Pa to Cm we haven't tested the coupling's effect on the formation energy against measurement, and it can differ much between functionals and between programs.", "The hull is built from a list of measured and predicted phases of these elements, in the same method. Most of those were relaxed by a learned potential and then loosely by DFT, which in a few left the potential's cell as it was.", "In our tests the cohesive energies of 22 transition metals missed by 0.4 eV per atom on average, and a compound carries its elements' errors in proportion.", "In our tests the cohesive energies of Th to Cm missed by up to 1 eV per atom.", "A label such as S1 counts that element's sites, in the structure's order.", "The formation energy is relative to bcc K, hcp Sc (ferromagnetic in r²SCAN+rVV10, unlike the real metal; the moments lower that metal by about 40 meV per Sc atom), α-Np and orthorhombic S₈.", "Our list of phases has no other structure of this formula, so none was compared.", "A partly filled 5f shell has several states in r²SCAN, and a calculation can end in one that is up to 0.1 eV per atom above the lowest, with another gap and another ranking of the magnetic orders.", "The moments on neptunium are the spins alone, without the orbital moment, which opposes the spin and is usually as large or larger. The real moments on neptunium, and their order, may be quite different, or they may vanish.", "Neptunium has no stable isotope, so this crystal is radioactive.", "r²SCAN+rVV10 can choose the wrong magnetic order, or give one to a crystal that really has none."], "values": {"formation_energy_eV_per_atom": -1.994, "energy_above_hull_meV_per_atom": 23, "cohesive_energy_eV_per_atom": 4.99, "band_gap_eV": 1.02, "gap_is_direct": false, "least_direct_gap_eV": 1.04, "density_g_per_cm3": 3.35, "volume_Å3_per_atom": 24.67, "magnetic_order": "antiferromagnetic", "kind_of_order_is_decided_in_this_method": true, "net_moment_μB_per_formula_unit": 0.0, "formation_energy_with_spin_orbit_eV_per_atom": -2.009, "band_gap_with_spin_orbit_eV": 1.27, "dimensions_of_bonding": 3, "is_polar": false, "nearest_neighbours_Å": {"Sc–S": 2.61, "Np–S": 2.69, "K–S": 3.16}, "neighbours": {"K": "6 S at 3.16 Å [KS₆ octahedron, angles 74 to 106°]", "Sc": "6 S at 2.61 Å [ScS₆ octahedron, angles 86 to 94°]", "Np": "6 S at 2.69 Å [NpS₆ octahedron, angles 86 to 94°]", "S1": "3 Sc at 2.61 Å and 3 K at 3.16 Å", "S2": "2 Sc at 2.61 Å, 1 Np at 2.69 Å and 2 K at 3.16 Å"}, "shortest_distances_of_other_pairs_Å": {"K–K": 3.82, "Sc–Sc": 3.82, "Sc–Np": 3.82}, "lowest_mixture_of_other_formulas": [{"formula": "KScS2", "space_group": "R-3m", "share_of_atoms": 0.739, "formation_energy_eV_per_atom": -2.056}, {"formula": "Np3S5", "space_group": "Pnma", "share_of_atoms": 0.123, "formation_energy_eV_per_atom": -2.07, "structure_is_from": "the Materials Project"}, {"formula": "KNp2S6", "space_group": "Immm", "share_of_atoms": 0.092, "formation_energy_eV_per_atom": -1.556, "structure_is_by_analogy": true}, {"formula": "KSc3S5", "space_group": "Pnma", "share_of_atoms": 0.046, "formation_energy_eV_per_atom": -2.159, "structure_is_by_analogy": true}], "energy_above_that_mixture_meV_per_atom": 23}, "structure": {"cell": {"a": 7.63, "c": 22.021}, "sites": [["K", "9d", 0.5, 0, 0.5], ["Sc", "9e", 0.5, 0, 0], ["Np", "3a", 0, 0, 0], ["S", "6c", 0, 0, 0.2694], ["S", "18h", 0.1617, 0.8383, 0.6011]], "relaxed_in": "r²SCAN+rVV10", "before_relaxation": {"source": "a calculated one from the Alexandria database", "space_group": "R-3m", "cell": {"a": 7.69, "c": 22.296}, "sites": [["K", "9d", 0.5, 0, 0.5], ["Sc", "9e", 0.5, 0, 0], ["Np", "3a", 0, 0, 0], ["S", "6c", 0, 0, 0.2699], ["S", "18h", 0.1624, 0.8376, 0.6026]]}}, "notes_on_the_results": {"notes": ["Through its 6 S, Sc shares edges with 4 Sc and 2 Np. Through its 6 S, Np shares edges with 6 Sc. That count leaves out K.", "The relaxed crystal is itself among the listed phases, one from Alexandria.", "Its gap is called direct or indirect in the zone of the magnetic cell, which is twice as large as the crystal's primitive cell and folds its bands. r²SCAN puts the filled 5f levels of neptunium too high and the empty ones too low, so the real gap may be much wider than r²SCAN's."]}, "run_times": {"relaxation_and_ground_state": ["The learned potential PET-OMat, first guess at the structure, which DFT may not use (15 atoms): 9 s on 4 vCPUs (AMD EPYC).", "r²SCAN+rVV10 single point, 4 runs (15 atoms): from 13 s (50 k-points, light settings) to 1.9 min (4×4×4 k-mesh, spin-polarised, light settings) on 4 vCPUs, summing to 4.4 min.", "r²SCAN+rVV10 single point, 6 runs (spin-polarised): from 17 s (30 atoms, 32 k-points, light settings) to 49 s (30 atoms, 64 k-points) on 16 vCPUs, summing to 3.0 min.", "r²SCAN+rVV10 relaxation (15 atoms, 4×4×4 k-mesh, spin-polarised, 6 steps): 60 s on 16 vCPUs (AMD EPYC).", "r²SCAN+rVV10 single point with band energies, 4 runs (30 atoms, spin-polarised): from 32 s (15 k-points, bands at 14 k-points) to 95 s (64 k-points, bands at 53 k-points) on 16 vCPUs (AMD EPYC), summing to 4.1 min.", "r²SCAN+rVV10+SOC single point with band energies, 2 runs (30 atoms, 15 k-points): 4.6 min (bands at 14 k-points) and 41 min (with a search for the band edges over many further k-points) on 16 vCPUs (AMD EPYC).", "Together these used 15 vCPU-hours."]}}